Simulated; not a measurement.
{"formula": "CsHgPo", "space_group": "Immm", "property": "band gap", "method": {"name": "HSE06, without phonons or spin–orbit coupling, but for the values that name the coupling", "program": "dft", "known_error": "In our tests on 27 semiconductors to which it gave under 1 eV, HSE06 missed the measured gap by 0.2 eV on average."}, "notes": ["HSE06's band edges were sought on its k-mesh, at points where the ground state's bands lie at or near their edges, and where its own levels pointed to a narrower gap. So a place that symmetry doesn't fix is usually taken from those bands, and is only rough.", "The change that spin–orbit coupling makes to the gap is from HSE06 made self-consistent with it.", "In our tests on 16 gaps under 4 eV, HSE06 with the coupling was 0.2 eV narrower than measured on average, and it can be 1 eV narrower in an ionic crystal.", "Coordinates of k are in the reciprocal axes of the conventional cell.", "The remaining notes are on the crystal's structure and ground state.", "Nearly all the compounds of Po from which the hull is built are copies of like elements' compounds, so a missing competing phase is likelier than usual.", "The ground state's two gaps alone don't show whether spin–orbit coupling has inverted the bands."], "caution": "Some of these results are doubtful; see the notes after them.", "values": {"band_gap_eV": 0.2, "gap_type": "direct", "valence_top_at": "near k = (0, 0, 0.52)", "conduction_bottom_at": "near k = (0, 0, 0.52)", "least_direct_gap_eV": 0.2, "band_gap_with_spin_orbit_eV": 0.0}, "structure": {"cell": {"a": 4.845, "b": 9.908, "c": 10.479}, "sites": [["Cs", "4g", 0, 0.2285, 0], ["Hg", "4i", 0, 0, 0.3683], ["Po", "4j", 0.5, 0, 0.2079]], "relaxed_in": "r²SCAN+rVV10", "starting_structure": "a guess, made by putting other elements into another crystal's structure, with its cell estimated from like compounds, by learned potentials and a fit to DFT's volumes"}, "ground_state": {"method": "r²SCAN+rVV10", "program": "dft", "energy_above_hull_meV_per_atom": 0, "band_gap_eV": 0.0, "band_gap_with_spin_orbit_eV": 0.08, "magnetic_order": "none"}, "notes_on_the_results": {"notes": ["With the coupling, any gap is under 0.05 eV.", "The remaining notes are on the crystal's structure and ground state.", "The ground state's bands, in r²SCAN+rVV10, touch or overlap only slightly, and that functional can close a real gap."]}, "run_times": {"this_property": ["HSE06 single point with band energies, 12 runs (6 atoms): from 19 s (45 k-points, bands at 14 k-points) to 63 s (45 k-points, bands at 15 k-points) on 16 vCPUs, summing to 8.0 min.", "HSE06+SOC single point with band energies (6 atoms, 45 k-points, bands at 2 k-points): 9.7 min on 16 vCPUs (Intel Xeon).", "Together these used 4.7 vCPU-hours."]}}